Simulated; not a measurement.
{"formula": "TiBi2", "space_group": "Fddd", "property": "surface energy and work function", "of": {"face": "(0 0 1)", "termination": "half a plane of Bi, with Bi at 1.54 Å beneath it as cut"}, "method": {"name": "r²SCAN on a slab", "program": "dft", "known_error": "In our r²SCAN tests, work functions were 0.2 eV too low on average and up to 0.7 (37 faces of 16 crystals), and five elements' mean surface energies within 21% of measurement; compounds' are untested."}, "notes": ["The surface stress is rough: in our test on one face of a metal, it went from 0.8 to 1.9 N/m with the mesh and the thickness.", "The cut leaves half of one plane on each side, and a face that ends in a whole plane can have very different values.", "The cut breaks 13.5 Ti–Bi (2.95 to 3.01 Å) and 3.4 Bi–Bi (3.07 Å) bonds per nm², for the two new faces together.", "The slab is bare and stoichiometric. A learned potential (PET-OMat) chose its cut and starting positions, from which r²SCAN relaxed it. A reconstruction may have been missed, and no other thickness was tried.", "The values leave out spin–orbit coupling."], "structure": {"origin_choice": 2, "cell": {"a": 5.798, "b": 10.241, "c": 19.64}, "sites": [["Ti", "16g", 0.125, 0.125, 0.2513], ["Bi", "16f", 0.125, 0.292, 0.125], ["Bi", "16g", 0.125, 0.125, 0.5467]], "relaxed_in": "r²SCAN", "starting_structure": "a calculated one from the Open Quantum Materials Database", "slab": {"atoms": 48, "thickness_A": 19.6, "surface_cell": {"a": 5.8, "b": 10.24, "gamma": 90.0}}}, "values": {"surface_energy_J_per_m2": 0.7, "work_function_eV": 4.53, "tensile_surface_stress_averaged_over_directions_N_per_m": 2.3, "outer_atoms_move_out_from_slab_middle_A": {"Bi": -0.06}}, "ground_state": {"method": "r²SCAN", "program": "dft", "energy_above_hull_meV_per_atom": 2, "magnetic_order": "none"}, "notes_on_the_results": {"notes": ["Another cut of this face gives 0.67 J/m², as the mean of its two sides."]}, "run_times": {"this_property": ["The learned potential PET-OMat, first guess at the structure, which DFT may not use (12 atoms): 7 s on 4 vCPUs (Intel Xeon).", "The learned potential PET-OMat, screening and relaxations of candidate slabs, 3 runs (at most 112 atoms): from 28 s (1 face) to 4.3 min (14 faces) on 16 vCPUs, summing to 5.2 min.", "r²SCAN relaxation in a fixed cell (36 atoms, 28 k-points, cell with vacuum, 7 steps): 61 s on 16 vCPUs (AMD EPYC).", "r²SCAN single point (36 atoms, 60 k-points, cell with vacuum): 2.7 min on 16 vCPUs (Intel Xeon).", "r²SCAN single point, 2 runs (12 atoms): 55 s (700 k-points) and 3.0 min (840 k-points) on 4 vCPUs (Intel Xeon).", "r²SCAN relaxation in a fixed cell, 4 runs (cell with vacuum): from 54 s (24 atoms, 49 k-points, 5 steps) to 2.6 min (36 atoms, 28 k-points, 6 steps) on 16 vCPUs, summing to 7.0 min.", "r²SCAN single point, 6 runs: from 65 s (24 atoms, 100 k-points, cell with vacuum) to 2.7 min (48 atoms, 60 k-points, cell with vacuum) on 16 vCPUs (Intel Xeon), summing to 11 min.", "Together these used 7.5 vCPU-hours.", "These runs were for 5 cuts of its faces together."]}}